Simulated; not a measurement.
{"formula": "Sr3Al2TiO8", "space_group": "P-3m1", "property": "effective masses", "method": {"name": "r²SCAN without spin–orbit coupling or phonons, as the bare bands' conductivity masses, averaged over each edge's carriers at 300 K", "program": "The DFT code and BoltzTraP2 26.3.1"}, "notes": ["A carrier's mass is the harmonic mean over directions.", "The distance to the next band is the least at one k-point, among the states within 0.1 eV of the edge.", "The remaining notes are on the crystal's structure and ground state.", "The gap in r²SCAN is typically 20 to 30% too narrow, by our tests."], "caution": "Some of these results are doubtful; see the notes after them.", "values": {"electron_mass_mₑ": 5.2, "electron_masses_by_direction_mₑ": {"in the ab plane": 3.6, "along c": 47}, "electron_density_of_states_mass_mₑ": 12, "effective_density_of_conduction_states_at_300_K_per_cm3": 1e+21, "conduction_bottom_at": "Γ", "distance_to_the_next_conduction_band_eV": 0.0, "hole_mass_mₑ": 4.7, "hole_masses_by_direction_mₑ": {"in the ab plane": 3.6, "along c": 13}, "hole_density_of_states_mass_mₑ": 6.9, "effective_density_of_valence_states_at_300_K_per_cm3": 4.6e+20, "valence_top_at": "K", "distance_to_the_next_valence_band_eV": 0.29}, "structure": {"cell": {"a": 5.484, "c": 7.001}, "sites": [["Sr", "1a", 0, 0, 0], ["Sr", "2d", "1/3", "2/3", 0.3465], ["Al", "2d", "1/3", "2/3", 0.7816], ["Ti", "1b", 0, 0, 0.5], ["O", "2d", "1/3", "2/3", 0.0226], ["O", "6i", 0.1656, 0.8344, 0.6677]], "relaxed_in": "r²SCAN", "starting_structure": "a calculated one from the Alexandria database"}, "ground_state": {"method": "r²SCAN", "program": "dft", "energy_above_hull_meV_per_atom": 82, "magnetic_order": "none"}, "notes_on_the_results": {"on_the_method": {"known_error": "We have no test on bands as narrow as its electrons' and holes', whose masses depend strongly on the functional, and whose real carriers often hop as small polarons."}}, "run_times": {"this_property": ["r²SCAN single point with band energies (14 atoms, 72 k-points, bands at 38 k-points): 13 s on 4 vCPUs (AMD EPYC).", "r²SCAN single point with band energies, 4 runs (14 atoms, 72 k-points): from 8 s (bands at 233 k-points) to 13 s (bands at 320 k-points) on 16 vCPUs (AMD EPYC), summing to 43 s.", "BoltzTraP2, band interpolation and Boltzmann transport (14 atoms, 5 bands, 481 irreducible k-points): 7 s on 4 vCPUs (AMD EPYC).", "Together these used 13 vCPU-minutes."]}}